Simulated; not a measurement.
{"formula": "Mg2Rh3In", "space_group": "Cmmm", "property": "Bader charges", "method": {"name": "r²SCAN, with Bader's analysis of the density", "program": "our DFT code", "known_error": "In our tests on over 100 crystals, our DFT code's and VASP's mean charges of an element differed by 0.01 e in the median, and by about 0.3 e at most, in perchlorates, where our DFT code's match a calculation with all the electrons."}, "notes": ["Sites are numbered by element in the order of the structure's list, and are given only where an element's atoms differ by 0.05 e or more.", "A Bader charge is not an oxidation state: in a salt it's usually smaller, and in an alloy it also counts how the atoms share the space.", "Our own script averages the atoms' charges, and gives any maximum of the density on a bond between two like atoms of a non-metal or metalloid to those atoms.", "Electrons between the atoms, as in an electride, count as an atom's unless the density has a maximum there."], "structure": {"cell": {"a": 4.415, "b": 13.245, "c": 3.147}, "sites": [["Mg", "4i", 0, 0.3321, 0], ["Rh", "2c", 0.5, 0, 0.5], ["Rh", "4j", 0, 0.1681, 0.5], ["In", "2a", 0, 0, 0]], "relaxed_in": "r²SCAN", "starting_structure": "a calculated one from the Alexandria database"}, "values": {"mean_charges_e": {"Mg": 1.59, "Rh": -1.25, "In": 0.55}, "charges_of_unlike_sites_e": {"Rh1": -1.06, "Rh2": -1.34}, "mean_basin_volumes_Å3": {"Mg": 5.2, "Rh": 22.2, "In": 15.1}}, "ground_state": {"method": "r²SCAN", "program": "our DFT code", "energy_above_hull_meV_per_atom": 9, "magnetic_order": "none"}, "run_times": {"this_property": ["Our DFT code, r²SCAN single point with Bader charges (6 atoms, 972 k-points): 20 s on 4 vCPUs (AMD EPYC)."]}}